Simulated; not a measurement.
{"material": "ScB₂ on Si(001)", "family": "metallic compounds on silicon and germanium", "design": {"semiconductor": "Si", "face": "(001)", "contact": "ScB2"}, "name": "ScB₂ on Si(001)", "semiconductor": "Si", "semiconductor_face": "(001)", "contact": "ScB2", "contact_structure": "relaxed from COD 1510831", "contact_space_group": "P6/mmm", "spin": "none, so any magnetic order is left out", "terminating_element": null, "segregated_element": null, "method": "Periodic cells of alternating semiconductor and contact, each with two interfaces and its own orientation of the contact, which takes the strain. The learned potential PET-MAD chose each cell's endings and arrangement. Our DFT code then relaxed all but the semiconductor's middle in r²SCAN (PAW, 480 eV). A barrier joins r²SCAN's Fermi level to the bulk's HSE06 band edges through the electrostatic potential in that middle, with spin–orbit coupling in the valence edge. It and the interface energy are means of the cell's two interfaces. The interface energy is against the bulk semiconductor and the strained contact, whose strain energy is the learned potential's, at the chemical potentials given, and against the pure element for any added atoms. A relaxation has settled once its forces are under 0.12 eV/Å and the next step promises under 0.03 eV, or once they are under 0.35 eV/Å and two steps have gained under 0.03 eV.", "check_against_measurements": {"summary": "This method failed its comparison with measurements on such contacts. Against published barriers of 12 compound contacts on Si and Ge, half of them sputtered nitrides and most with one reading, it was 0.30 eV off (root mean square). The difference between two contacts was 0.36 eV off, which is worse than the 0.26 eV of predicting none, and had the right sign in only 7 of 18 pairs that differ by 0.2 eV or more. Three of the nitrides, including the worst miss, had an amorphous layer at the interface, which the calculation lacks, but it fails without them too. SiGe and interface energies are unchecked. So these values are this method's, and aren't known to be a real contact's.", "properties": {}}, "notes": ["every interface is clean and at 0 K; the search lets the outer 3 to 4 Å of each crystal mix, which for a reactive metal can take up most or all of the contact, as that may be only 11 Å thick", "the search is short and can miss the lowest arrangement, and the barriers have no image lowering or band bending", "the k-mesh is shifted to leave out the zone's centre, so states at a band's very edge aren't sampled; a negative barrier means that the Fermi level lies in the band, and its size is rough", "VASP supplied the band edges' small steps from the k-mesh to the true extrema, and the spin–orbit shift"], "caution": "Some of these results are doubtful; see the notes after them.", "electron_barrier_eV": 0.23, "hole_barrier_eV": 0.89, "hse06_band_gap_eV": 1.12, "interface_energy_J_per_m2": 1.61, "values_are": "means over the cells", "cells_without_a_result": 0, "barrier_standard_error_eV": 0.08, "barrier_standard_error_is": "from the 0.14 eV by which such a contact's cells usually scatter", "chemical_potentials_against_the_elements_eV": {"Si": 0.0, "Sc": -1.37, "B": -0.69}, "cells": [{"contact_face": "(0001)", "contact_strains_percent": [3.9, -0.1], "area_angstrom2": 44.4, "formula": "B40Sc27Si48", "electron_barrier_eV": 0.08, "hole_barrier_eV": 1.04, "interface_energy_J_per_m2": 1.47, "depth_of_the_deepest_atom_whose_bonding_differs_from_the_bulks_angstrom": 4.1, "k_mesh": [6, 4, 1], "largest_force_eV_per_angstrom": 0.067, "relaxation_settled": true, "thickest_mixed_layer_angstrom": 0.9, "contact_atoms": 67, "contact_atoms_over_3.6_angstrom_from_the_semiconductors": 55, "structure_from_the_learned_potential": {"lattice_angstrom": [[3.846, 3.846, 0.0], [-7.693, 3.846, 0.0], [1.515, -3.469, 38.69]], "species": ["B", "B", "B", "B", "B", "B", "B", "B", "B", "B", "Sc", "Sc", "Sc", "Sc", "Sc", "Si", "Si", "Si", "Sc", "Si", "Si", "Si", "Si", "Si", "Si", "Si", "Si", "Si", "Si", "Si", "Si", "Si", "Si", "Si", "Si", "Si", "Si", "Si", "Si", "Si", "Si", "Si", "Si", "Si", "Si", "Si", "Si", "Si", "Si", "Si", "Si", "Si", "Si", "Si", "Si", "Si", "Si", "Si", "Si", "Si", "Si", "Sc", "Si", "Si", "Si", "Sc", "Sc", "Sc", "Sc", "Sc", "B", "B", "B", "B", "B", "B", "B", "B", "B", "B", "Sc", "Sc", "Sc", "Sc", "Sc", "B", "B", "B", "B", "B", "B", "B", "B", "B", "B", "Sc", "Sc", "Sc", "Sc", "Sc", "B", "B", "B", "B", "B", "B", "B", "B", "B", "B", "Sc", "Sc", "Sc", "Sc", "Sc"], "cartesian_positions_angstrom": [[-0.893, 2.22, -14.078], [0.922, 1.701, -14.065], [-0.13, 5.329, -14.063], [1.703, 4.816, -14.06], [2.216, 2.981, -14.052], [-3.692, 6.325, -14.042], [-1.408, 4.048, -14.038], [-4.461, 3.246, -14.02], [-3.19, 4.534, -14.016], [-6.275, 3.747, -14.012], [0.408, 3.521, -12.487], [-5.006, 5.047, -12.338], [-0.372, 0.46, -12.328], [-2.649, 2.705, -12.302], [-1.906, 5.813, -12.216], [0.013, 4.953, -10.246], [-3.825, 6.37, -10.23], [-0.012, 2.368, -10.149], [-3.873, 3.78, -9.405], [-1.93, 5.714, -8.929], [-1.901, 1.848, -8.895], [1.94, 2.0, -8.897], [-5.787, 3.85, -7.502], [-1.943, 3.801, -7.468], [1.957, 3.839, -7.454], [-3.868, 3.846, -6.115], [3.856, 3.846, -6.111], [0.01, 3.85, -6.131], [-3.846, 5.77, -4.76], [0.0, 1.923, -4.76], [0.0, 5.77, -4.76], [-1.923, 1.923, -3.4], [-1.923, 5.77, -3.4], [1.923, 1.923, -3.4], [-1.923, 3.846, -2.04], [-5.77, 3.846, -2.04], [1.923, 3.846, -2.04], [3.846, 3.846, -0.68], [0.0, 3.846, -0.68], [-3.846, 3.846, -0.68], [0.0, 1.923, 0.68], [0.0, 5.77, 0.68], [-3.846, 5.77, 0.68], [-1.923, 5.77, 2.04], [1.923, 1.923, 2.04], [-1.923, 1.923, 2.04], [-5.77, 3.846, 3.4], [1.923, 3.846, 3.4], [-1.923, 3.846, 3.4], [0.0, 3.846, 4.76], [-3.846, 3.846, 4.76], [0.0, 0.0, 4.76], [0.006, 5.772, 6.131], [-3.872, 5.768, 6.113], [0.002, 1.922, 6.11], [-1.897, 1.914, 7.454], [-1.95, 5.717, 7.466], [1.901, 1.916, 7.498], [1.933, 3.914, 8.887], [-1.912, 3.765, 8.903], [-5.788, 3.783, 8.929], [-3.882, 5.69, 9.407], [-0.015, 4.272, 10.15], [0.007, 0.584, 10.231], [-3.852, 3.017, 10.249], [-5.776, 3.876, 12.224], [-2.677, 4.618, 12.312], [-0.398, 2.37, 12.33], [2.66, 3.114, 12.342], [0.384, 5.431, 12.49], [1.393, 1.814, 14.012], [-3.215, 6.447, 14.018], [-4.486, 5.159, 14.02], [-1.433, 5.96, 14.039], [0.13, 0.546, 14.041], [-1.656, 1.048, 14.05], [-2.168, 2.881, 14.06], [0.896, 3.614, 14.065], [-4.003, 3.394, 14.063], [-0.917, 4.131, 14.078], [-5.779, 3.89, 15.815], [-2.704, 4.664, 15.824], [-0.387, 2.344, 15.831], [2.69, 3.112, 15.818], [0.378, 5.428, 15.832], [-1.413, 5.942, 17.579], [-2.182, 2.865, 17.58], [0.128, 0.554, 17.58], [-4.49, 5.172, 17.579], [0.897, 3.633, 17.58], [-3.986, 3.372, 17.581], [-0.908, 4.14, 17.581], [1.402, 1.83, 17.58], [-3.215, 6.449, 17.579], [-1.676, 1.061, 17.58], [-5.776, 3.889, 19.347], [-2.698, 4.658, 19.347], [-0.391, 2.35, 19.347], [2.686, 3.12, 19.348], [0.379, 5.427, 19.348], [-1.41, 5.942, 21.111], [-2.18, 2.863, 21.11], [0.126, 0.559, 21.111], [-4.489, 5.174, 21.11], [0.895, 3.634, 21.111], [-3.983, 3.37, 21.112], [-0.905, 4.14, 21.112], [1.399, 1.835, 21.11], [-3.216, 6.449, 21.11], [-1.676, 1.065, 21.112], [-5.776, 3.893, 22.862], [-2.694, 4.654, 22.865], [-0.393, 2.354, 22.88], [2.681, 3.129, 22.871], [0.382, 5.422, 22.877]]}, "structure_relaxed_in_r2scan": {"lattice_angstrom": [[3.846, 3.846, 0.0], [-7.693, 3.846, 0.0], [1.514, -3.47, 38.596]], "species": ["B", "B", "B", "B", "B", "B", "B", "B", "B", "B", "Sc", "Sc", "Sc", "Sc", "Sc", "Si", "Si", "Si", "Sc", "Si", "Si", "Si", "Si", "Si", "Si", "Si", "Si", "Si", "Si", "Si", "Si", "Si", "Si", "Si", "Si", "Si", "Si", "Si", "Si", "Si", "Si", "Si", "Si", "Si", "Si", "Si", "Si", "Si", "Si", "Si", "Si", "Si", "Si", "Si", "Si", "Si", "Si", "Si", "Si", "Si", "Si", "Sc", "Si", "Si", "Si", "Sc", "Sc", "Sc", "Sc", "Sc", "B", "B", "B", "B", "B", "B", "B", "B", "B", "B", "Sc", "Sc", "Sc", "Sc", "Sc", "B", "B", "B", "B", "B", "B", "B", "B", "B", "B", "Sc", "Sc", "Sc", "Sc", "Sc", "B", "B", "B", "B", "B", "B", "B", "B", "B", "B", "Sc", "Sc", "Sc", "Sc", "Sc"], "cartesian_positions_angstrom": [[-0.886, 2.229, -14.028], [0.926, 1.706, -14.01], [-0.123, 5.328, -14.017], [1.7, 4.814, -14.005], [2.22, 2.981, -13.995], [-3.695, 6.32, -13.984], [-1.408, 4.043, -13.986], [-4.466, 3.253, -13.967], [-3.191, 4.535, -13.972], [-6.263, 3.749, -13.96], [0.413, 3.527, -12.476], [-5.017, 5.043, -12.276], [-0.376, 0.462, -12.319], [-2.637, 2.705, -12.268], [-1.902, 5.81, -12.208], [0.004, 4.928, -10.255], [-3.808, 6.401, -10.212], [-0.022, 2.404, -10.13], [-3.888, 3.787, -9.385], [-1.934, 5.706, -8.938], [-1.927, 1.861, -8.913], [1.949, 1.963, -8.923], [-5.791, 3.832, -7.481], [-1.935, 3.803, -7.449], [1.952, 3.829, -7.5], [-3.866, 3.846, -6.107], [3.84, 3.846, -6.118], [0.019, 3.845, -6.136], [-3.846, 5.77, -4.76], [0.0, 1.923, -4.76], [0.0, 5.77, -4.76], [-1.923, 1.923, -3.4], [-1.923, 5.77, -3.4], [1.923, 1.923, -3.4], [-1.923, 3.846, -2.04], [-5.77, 3.846, -2.04], [1.923, 3.846, -2.04], [3.846, 3.846, -0.68], [0.0, 3.846, -0.68], [-3.846, 3.846, -0.68], [0.0, 1.923, 0.68], [0.0, 5.77, 0.68], [-3.846, 5.77, 0.68], [-1.923, 5.77, 2.04], [1.923, 1.923, 2.04], [-1.923, 1.923, 2.04], [-5.77, 3.846, 3.4], [1.923, 3.846, 3.4], [-1.923, 3.846, 3.4], [0.0, 3.846, 4.76], [-3.846, 3.846, 4.76], [0.0, 0.0, 4.76], [0.014, 5.768, 6.14], [-3.87, 5.769, 6.111], [-0.011, 1.922, 6.122], [-1.901, 1.906, 7.505], [-1.942, 5.724, 7.458], [1.898, 1.905, 7.489], [1.941, 3.886, 8.929], [-1.935, 3.781, 8.925], [-5.79, 3.78, 8.955], [-3.897, 5.704, 9.404], [-0.028, 4.316, 10.148], [0.024, 0.626, 10.235], [-3.853, 2.998, 10.276], [-5.768, 3.878, 12.239], [-2.662, 4.621, 12.302], [-0.397, 2.377, 12.351], [2.657, 3.112, 12.307], [0.389, 5.443, 12.504], [1.408, 1.818, 13.993], [-3.213, 6.451, 14.006], [-4.489, 5.169, 14.002], [-1.43, 5.957, 14.02], [0.129, 0.542, 14.017], [-1.651, 1.05, 14.029], [-2.169, 2.882, 14.038], [0.903, 3.622, 14.043], [-3.991, 3.396, 14.051], [-0.908, 4.144, 14.06], [-5.774, 3.886, 15.806], [-2.701, 4.668, 15.814], [-0.383, 2.345, 15.818], [2.687, 3.11, 15.806], [0.383, 5.429, 15.826], [-1.411, 5.945, 17.557], [-2.178, 2.869, 17.556], [0.129, 0.556, 17.562], [-4.488, 5.175, 17.561], [0.898, 3.634, 17.56], [-3.984, 3.372, 17.564], [-0.907, 4.139, 17.566], [1.403, 1.829, 17.555], [-3.215, 6.449, 17.558], [-1.672, 1.059, 17.555], [-5.774, 3.887, 19.321], [-2.697, 4.658, 19.32], [-0.391, 2.349, 19.321], [2.69, 3.118, 19.32], [0.382, 5.426, 19.319], [-1.41, 5.943, 21.079], [-2.179, 2.865, 21.076], [0.126, 0.561, 21.082], [-4.486, 5.176, 21.083], [0.896, 3.636, 21.081], [-3.981, 3.368, 21.085], [-0.906, 4.137, 21.085], [1.4, 1.834, 21.075], [-3.214, 6.446, 21.075], [-1.677, 1.064, 21.078], [-5.773, 3.89, 22.81], [-2.692, 4.652, 22.818], [-0.39, 2.349, 22.83], [2.684, 3.129, 22.822], [0.379, 5.417, 22.831]]}}, {"contact_face": "(11-20)", "contact_strains_percent": [2.9, -0.1], "area_angstrom2": 59.2, "formula": "B52Sc28Si76", "electron_barrier_eV": 0.28, "hole_barrier_eV": 0.83, "interface_energy_J_per_m2": 1.7, "rough_electron_barriers_at_the_semiconductors_upper_and_lower_faces_from_the_field_in_its_middle_eV": [0.18, 0.39], "k_mesh": [6, 4, 1], "largest_force_eV_per_angstrom": 0.1, "relaxation_settled": true, "thickest_mixed_layer_angstrom": 1.5, "contact_atoms": 80, "contact_atoms_over_3.6_angstrom_from_the_semiconductors": 48, "structure_from_the_learned_potential": {"lattice_angstrom": [[3.846, 3.846, 0.0], [-7.693, 7.693, 0.0], [1.005, -2.947, 39.452]], "species": ["Sc", "B", "B", "B", "B", "Sc", "Sc", "B", "B", "Sc", "B", "B", "B", "B", "Sc", "Sc", "B", "B", "B", "B", "B", "B", "B", "Sc", "Sc", "Sc", "Si", "Si", "Si", "Si", "Si", "Si", "Si", "Si", "Si", "Si", "Si", "Si", "Si", "Si", "Si", "Si", "Si", "Si", "Si", "Si", "Si", "Si", "Si", "Si", "Si", "Si", "Si", "Si", "Si", "Si", "Si", "Si", "Si", "Si", "Si", "Si", "Si", "Si", "Si", "Si", "Si", "Si", "Si", "Si", "Si", "Si", "Si", "Si", "Si", "Si", "Si", "Si", "Si", "Si", "Si", "Si", "Si", "Si", "Si", "Si", "Si", "Si", "Si", "Si", "Si", "Si", "Si", "Si", "Si", "Si", "Si", "Si", "Si", "Sc", "Si", "Si", "Si", "Sc", "Sc", "B", "B", "B", "Sc", "B", "B", "B", "B", "Sc", "B", "Sc", "B", "Sc", "B", "B", "B", "B", "B", "B", "Sc", "B", "B", "Sc", "Sc", "Sc", "Sc", "Sc", "B", "B", "B", "B", "B", "B", "Sc", "Sc", "Sc", "B", "B", "B", "B", "B", "B", "Sc", "Sc", "Sc", "B", "B", "B", "B", "B", "B"], "cartesian_positions_angstrom": [[0.053, 5.674, -16.606], [-2.523, 5.672, -16.617], [-3.803, 4.39, -16.603], [-1.213, 1.815, -16.603], [0.072, 3.099, -16.596], [-2.515, 8.236, -16.564], [2.634, 3.103, -16.561], [-5.074, 8.226, -16.551], [-6.351, 6.954, -16.55], [-1.863, 3.733, -15.132], [1.95, 5.02, -15.082], [-0.614, 7.575, -15.035], [-1.872, 6.31, -15.038], [0.723, 3.791, -15.02], [0.71, 1.218, -14.999], [-4.429, 6.286, -14.984], [-4.401, 8.859, -14.95], [-3.173, 10.153, -14.938], [-2.486, 5.562, -13.639], [-3.77, 4.407, -13.612], [0.13, 3.245, -13.548], [-5.046, 8.127, -13.514], [-6.396, 7.06, -13.504], [-0.037, 5.734, -13.412], [-2.495, 8.199, -13.361], [2.618, 3.004, -13.322], [-1.226, 1.814, -13.224], [-2.017, 3.996, -12.429], [-0.35, 7.821, -11.528], [0.182, 3.717, -11.526], [-6.942, 7.56, -11.506], [-4.582, 7.797, -11.5], [0.026, 5.78, -10.305], [-3.936, 5.879, -10.221], [0.118, 1.802, -10.21], [-3.849, 9.61, -10.155], [-1.93, 5.778, -8.932], [-1.886, 1.92, -8.925], [-1.938, 9.582, -8.777], [1.954, 1.975, -8.762], [-1.918, 3.851, -7.551], [-1.907, 7.646, -7.472], [1.91, 3.905, -7.463], [-5.771, 7.696, -7.459], [-0.006, 0.013, -6.112], [-0.021, 3.858, -6.131], [0.025, 7.682, -6.136], [-3.839, 7.68, -6.116], [0.0, 1.923, -4.76], [0.0, 5.77, -4.76], [-3.846, 5.77, -4.76], [-3.846, 9.616, -4.76], [-5.77, 5.77, -3.4], [1.923, 1.923, -3.4], [-1.923, 1.923, -3.4], [-1.923, 5.77, -3.4], [-5.77, 7.693, -2.04], [1.923, 3.846, -2.04], [-1.923, 3.846, -2.04], [-1.923, 7.693, -2.04], [0.0, 7.693, -0.68], [-3.846, 7.693, -0.68], [0.0, 0.0, -0.68], [0.0, 3.846, -0.68], [-3.846, 5.77, 0.68], [-3.846, 9.616, 0.68], [0.0, 1.923, 0.68], [0.0, 5.77, 0.68], [-1.923, 1.923, 2.04], [-1.923, 5.77, 2.04], [-1.923, 9.616, 2.04], [-5.77, 9.616, 2.04], [-1.923, 3.846, 3.4], [-1.923, 7.693, 3.4], [-5.77, 7.693, 3.4], [1.923, 3.846, 3.4], [0.0, 0.0, 4.76], [0.0, 3.846, 4.76], [-3.846, 3.846, 4.76], [-3.846, 7.693, 4.76], [-0.004, 1.913, 6.132], [-0.017, 5.788, 6.124], [-3.836, 5.77, 6.098], [-3.834, 9.605, 6.136], [-1.878, 9.541, 7.473], [-1.942, 1.97, 7.48], [-1.953, 5.839, 7.483], [-5.764, 9.567, 7.501], [1.817, 3.847, 8.784], [-1.989, 3.943, 8.808], [-5.683, 7.578, 8.835], [-1.926, 7.7, 8.969], [-3.879, 11.404, 9.996], [-0.09, 3.989, 10.182], [-3.818, 3.856, 10.327], [-3.845, 7.738, 10.419], [0.607, 5.746, 11.567], [-4.745, 9.901, 11.601], [-3.233, 5.738, 11.615], [-5.945, 5.961, 11.667], [0.934, 0.997, 11.741], [-0.965, 2.462, 11.747], [-1.462, 7.781, 13.246], [-4.113, 7.854, 13.411], [-1.414, 5.143, 13.455], [-3.986, 5.392, 13.492], [-4.055, 10.391, 13.498], [-6.646, 7.751, 13.522], [1.044, 2.801, 13.576], [1.065, 5.415, 13.612], [-1.5, 2.7, 13.696], [-4.717, 9.739, 15.01], [-5.996, 8.477, 15.016], [-2.137, 9.77, 15.025], [-3.406, 5.95, 15.03], [2.993, 4.626, 15.048], [0.419, 4.674, 15.069], [0.429, 7.25, 15.085], [-2.173, 7.184, 15.092], [-0.841, 3.364, 15.113], [-4.061, 10.402, 16.603], [-6.629, 7.834, 16.607], [-4.071, 5.29, 16.613], [-1.504, 7.854, 16.622], [-4.07, 7.852, 16.603], [1.074, 5.298, 16.637], [-1.497, 2.726, 16.654], [-1.498, 5.296, 16.629], [1.072, 2.719, 16.625], [-2.142, 9.773, 18.176], [2.989, 4.643, 18.185], [0.421, 7.216, 18.19], [-2.147, 7.212, 18.188], [-4.705, 9.764, 18.171], [0.422, 4.644, 18.189], [-3.427, 5.932, 18.182], [-5.985, 8.484, 18.174], [-0.857, 3.366, 18.197], [-4.063, 7.849, 19.742], [1.064, 2.722, 19.738], [-1.504, 5.292, 19.746], [-4.069, 5.287, 19.752], [-6.625, 7.843, 19.738], [-1.506, 2.724, 19.746], [-1.503, 7.852, 19.755], [-4.06, 10.408, 19.734], [1.061, 5.29, 19.745], [-2.137, 9.772, 21.311], [2.986, 4.646, 21.287], [0.414, 7.214, 21.31], [-2.146, 7.208, 21.327], [-4.7, 9.765, 21.294], [0.409, 4.647, 21.299], [-3.425, 5.928, 21.325], [-5.976, 8.487, 21.3], [-0.869, 3.369, 21.296]]}, "structure_relaxed_in_r2scan": {"lattice_angstrom": [[3.846, 3.846, 0.0], [-7.693, 7.693, 0.0], [1.015, -2.935, 39.46]], "species": ["Sc", "B", "B", "B", "B", "Sc", "Sc", "B", "B", "Sc", "B", "B", "B", "B", "Sc", "Sc", "B", "B", "B", "B", "B", "B", "B", "Sc", "Sc", "Sc", "Si", "Si", "Si", "Si", "Si", "Si", "Si", "Si", "Si", "Si", "Si", "Si", "Si", "Si", "Si", "Si", "Si", "Si", "Si", "Si", "Si", "Si", "Si", "Si", "Si", "Si", "Si", "Si", "Si", "Si", "Si", "Si", "Si", "Si", "Si", "Si", "Si", "Si", "Si", "Si", "Si", "Si", "Si", "Si", "Si", "Si", "Si", "Si", "Si", "Si", "Si", "Si", "Si", "Si", "Si", "Si", "Si", "Si", "Si", "Si", "Si", "Si", "Si", "Si", "Si", "Si", "Si", "Si", "Si", "Si", "Si", "Si", "Si", "Sc", "Si", "Si", "Si", "Sc", "Sc", "B", "B", "B", "Sc", "B", "B", "B", "B", "Sc", "B", "Sc", "B", "Sc", "B", "B", "B", "B", "B", "B", "Sc", "B", "B", "Sc", "Sc", "Sc", "Sc", "Sc", "B", "B", "B", "B", "B", "B", "Sc", "Sc", "Sc", "B", "B", "B", "B", "B", "B", "Sc", "Sc", "Sc", "B", "B", "B", "B", "B", "B"], "cartesian_positions_angstrom": [[0.048, 5.662, -16.618], [-2.532, 5.672, -16.616], [-3.807, 4.381, -16.598], [-1.221, 1.812, -16.606], [0.059, 3.094, -16.596], [-2.522, 8.226, -16.578], [2.626, 3.091, -16.575], [-5.078, 8.224, -16.556], [-6.366, 6.941, -16.555], [-1.871, 3.715, -15.11], [1.948, 5.02, -15.088], [-0.62, 7.564, -15.039], [-1.876, 6.288, -15.057], [0.722, 3.767, -15.03], [0.7, 1.192, -14.987], [-4.439, 6.286, -14.992], [-4.407, 8.848, -14.981], [-3.183, 10.147, -14.97], [-2.5, 5.554, -13.643], [-3.792, 4.403, -13.605], [0.127, 3.223, -13.541], [-5.05, 8.123, -13.504], [-6.406, 7.026, -13.504], [-0.055, 5.726, -13.4], [-2.503, 8.203, -13.392], [2.627, 2.977, -13.341], [-1.245, 1.799, -13.214], [-2.051, 3.997, -12.417], [-0.416, 7.813, -11.52], [0.102, 3.718, -11.506], [-6.913, 7.569, -11.524], [-4.565, 7.813, -11.484], [0.034, 5.786, -10.282], [-3.904, 5.873, -10.234], [0.13, 1.798, -10.197], [-3.843, 9.63, -10.148], [-1.917, 5.776, -8.921], [-1.876, 1.921, -8.917], [-1.914, 9.597, -8.787], [1.962, 1.97, -8.752], [-1.911, 3.851, -7.541], [-1.901, 7.659, -7.476], [1.912, 3.902, -7.457], [-5.763, 7.696, -7.456], [-0.0, 0.013, -6.111], [-0.018, 3.859, -6.125], [0.027, 7.683, -6.134], [-3.833, 7.682, -6.116], [0.0, 1.923, -4.76], [0.0, 5.77, -4.76], [-3.846, 5.77, -4.76], [-3.846, 9.616, -4.76], [-5.77, 5.77, -3.4], [1.923, 1.923, -3.4], [-1.923, 1.923, -3.4], [-1.923, 5.77, -3.4], [-5.77, 7.693, -2.04], [1.923, 3.846, -2.04], [-1.923, 3.846, -2.04], [-1.923, 7.693, -2.04], [0.0, 7.693, -0.68], [-3.846, 7.693, -0.68], [0.0, 0.0, -0.68], [0.0, 3.846, -0.68], [-3.846, 5.77, 0.68], [-3.846, 9.616, 0.68], [0.0, 1.923, 0.68], [0.0, 5.77, 0.68], [-1.923, 1.923, 2.04], [-1.923, 5.77, 2.04], [-1.923, 9.616, 2.04], [-5.77, 9.616, 2.04], [-1.923, 3.846, 3.4], [-1.923, 7.693, 3.4], [-5.77, 7.693, 3.4], [1.923, 3.846, 3.4], [0.0, 0.0, 4.76], [0.0, 3.846, 4.76], [-3.846, 3.846, 4.76], [-3.846, 7.693, 4.76], [-0.004, 1.912, 6.135], [-0.019, 5.784, 6.124], [-3.841, 5.765, 6.092], [-3.828, 9.606, 6.135], [-1.877, 9.536, 7.473], [-1.946, 1.96, 7.481], [-1.959, 5.816, 7.474], [-5.756, 9.568, 7.498], [1.818, 3.845, 8.789], [-2.007, 3.923, 8.811], [-5.666, 7.576, 8.83], [-1.945, 7.679, 8.954], [-3.87, 11.399, 10.005], [-0.091, 4.002, 10.175], [-3.852, 3.876, 10.32], [-3.845, 7.74, 10.43], [0.612, 5.762, 11.55], [-4.768, 9.908, 11.598], [-3.198, 5.736, 11.601], [-5.941, 5.985, 11.694], [0.917, 1.003, 11.76], [-0.979, 2.467, 11.738], [-1.474, 7.796, 13.238], [-4.113, 7.856, 13.428], [-1.417, 5.153, 13.467], [-3.991, 5.406, 13.496], [-4.049, 10.392, 13.491], [-6.626, 7.743, 13.535], [1.037, 2.827, 13.568], [1.044, 5.427, 13.595], [-1.513, 2.723, 13.686], [-4.727, 9.758, 15.02], [-5.996, 8.487, 15.029], [-2.14, 9.776, 15.018], [-3.41, 5.956, 15.048], [2.994, 4.634, 15.025], [0.412, 4.675, 15.072], [0.425, 7.251, 15.068], [-2.17, 7.198, 15.109], [-0.844, 3.384, 15.113], [-4.063, 10.41, 16.591], [-6.638, 7.852, 16.597], [-4.069, 5.296, 16.613], [-1.498, 7.855, 16.619], [-4.071, 7.858, 16.619], [1.076, 5.307, 16.63], [-1.496, 2.735, 16.644], [-1.499, 5.303, 16.643], [1.074, 2.726, 16.624], [-2.146, 9.776, 18.178], [2.993, 4.65, 18.179], [0.419, 7.224, 18.189], [-2.146, 7.216, 18.189], [-4.7, 9.772, 18.16], [0.428, 4.651, 18.18], [-3.423, 5.935, 18.186], [-5.983, 8.489, 18.167], [-0.857, 3.372, 18.185], [-4.058, 7.857, 19.744], [1.065, 2.725, 19.738], [-1.503, 5.294, 19.75], [-4.065, 5.289, 19.754], [-6.623, 7.85, 19.738], [-1.5, 2.726, 19.746], [-1.498, 7.861, 19.761], [-4.059, 10.418, 19.734], [1.068, 5.295, 19.748], [-2.137, 9.776, 21.321], [2.994, 4.648, 21.3], [0.416, 7.216, 21.323], [-2.144, 7.216, 21.334], [-4.699, 9.772, 21.293], [0.416, 4.648, 21.304], [-3.424, 5.935, 21.331], [-5.973, 8.494, 21.302], [-0.866, 3.371, 21.302]]}}, {"contact_face": "(0001)", "contact_strains_percent": [-0.1, -3.8], "area_angstrom2": 74.0, "formula": "B72Sc46Si80", "electron_barrier_eV": 0.31, "hole_barrier_eV": 0.81, "interface_energy_J_per_m2": 1.67, "rough_electron_barriers_at_the_semiconductors_upper_and_lower_faces_from_the_field_in_its_middle_eV": [0.16, 0.47], "depth_of_the_deepest_atom_whose_bonding_differs_from_the_bulks_angstrom": 4.1, "k_mesh": [6, 2, 1], "largest_force_eV_per_angstrom": 0.107, "relaxation_settled": true, "thickest_mixed_layer_angstrom": 0.9, "contact_atoms": 118, "contact_atoms_over_3.6_angstrom_from_the_semiconductors": 99, "structure_from_the_learned_potential": {"lattice_angstrom": [[3.846, 3.846, 0.0], [-11.539, 7.693, 0.0], [0.432, -2.344, 38.821]], "species": ["B", "B", "B", "B", "B", "B", "B", "B", "B", "B", "B", "B", "B", "B", "B", "B", "B", "B", "Sc", "Sc", "Sc", "Sc", "Sc", "Sc", "Sc", "Sc", "Sc", "Si", "Si", "Si", "Si", "Si", "Si", "Si", "Si", "Si", "Si", "Si", "Si", "Si", "Si", "Si", "Si", "Si", "Si", "Si", "Si", "Si", "Si", "Si", "Si", "Si", "Si", "Si", "Si", "Si", "Si", "Si", "Si", "Si", "Si", "Si", "Si", "Si", "Si", "Si", "Si", "Si", "Si", "Si", "Si", "Si", "Si", "Si", "Si", "Si", "Si", "Si", "Si", "Si", "Si", "Si", "Si", "Si", "Si", "Si", "Si", "Si", "Si", "Si", "Si", "Si", "Si", "Si", "Si", "Si", "Si", "Si", "Si", "Si", "Si", "Si", "Sc", "Si", "Si", "Si", "Si", "Si", "Sc", "Sc", "Sc", "Sc", "Sc", "Sc", "Sc", "Sc", "Sc", "B", "B", "B", "B", "B", "B", "B", "B", "B", "B", "B", "B", "B", "B", "B", "B", "B", "B", "Sc", "Sc", "Sc", "Sc", "Sc", "Sc", "Sc", "Sc", "Sc", "B", "B", "B", "B", "B", "B", "B", "B", "B", "B", "B", "B", "B", "B", "B", "B", "B", "B", "Sc", "Sc", "Sc", "Sc", "Sc", "Sc", "Sc", "Sc", "Sc", "B", "B", "B", "B", "B", "B", "B", "B", "B", "B", "B", "B", "B", "B", "B", "B", "B", "B", "Sc", "Sc", "Sc", "Sc", "Sc", "Sc", "Sc", "Sc", "Sc"], "cartesian_positions_angstrom": [[0.217, 6.17, -14.068], [-0.216, 1.523, -14.069], [-4.477, 5.792, -14.059], [-7.061, 9.593, -14.056], [-2.767, 5.353, -14.053], [-8.77, 10.033, -14.051], [-10.03, 8.776, -14.041], [-5.788, 4.492, -14.037], [2.333, 4.073, -14.04], [-1.508, 6.609, -14.04], [-7.903, 6.615, -14.032], [-2.332, 3.621, -14.042], [-3.637, 8.77, -14.031], [-9.598, 7.047, -14.036], [0.636, 4.488, -14.022], [-0.636, 3.205, -14.02], [-4.906, 7.489, -14.008], [-6.634, 7.896, -14.008], [-7.491, 11.357, -12.449], [-4.047, 4.038, -12.45], [-6.135, 6.177, -12.259], [1.093, 2.773, -12.269], [-1.089, 4.927, -12.265], [-3.215, 7.092, -12.253], [-5.406, 9.212, -12.252], [-8.324, 8.302, -12.249], [-1.923, 1.928, -12.208], [-7.688, 5.794, -10.18], [-0.018, 1.234, -10.165], [-3.821, 2.624, -10.164], [-3.855, 5.231, -10.114], [-7.675, 10.163, -10.114], [-1.92, 1.925, -8.895], [-9.632, 9.591, -8.89], [-1.896, 5.802, -8.889], [-5.775, 5.766, -8.832], [-5.754, 9.633, -8.831], [-1.845, 3.858, -7.517], [1.851, 3.839, -7.517], [-5.768, 7.699, -7.486], [-1.967, 7.692, -7.469], [-9.572, 7.703, -7.468], [-7.711, 11.542, -6.16], [-3.864, 7.692, -6.106], [-7.674, 7.695, -6.105], [0.003, 3.847, -6.093], [-3.824, 3.845, -6.162], [0.0, 1.923, -4.76], [-7.693, 5.77, -4.76], [-7.693, 9.616, -4.76], [0.0, 5.77, -4.76], [-3.846, 5.77, -4.76], [-5.77, 9.616, -3.4], [-1.923, 5.77, -3.4], [-5.77, 5.77, -3.4], [1.923, 1.923, -3.4], [-1.923, 1.923, -3.4], [-9.616, 7.693, -2.04], [-1.923, 7.693, -2.04], [-5.77, 7.693, -2.04], [1.923, 3.846, -2.04], [-1.923, 3.846, -2.04], [-3.846, 7.693, -0.68], [0.0, 3.846, -0.68], [-3.846, 3.846, -0.68], [-7.693, 7.693, -0.68], [3.846, 3.846, -0.68], [-7.693, 5.77, 0.68], [0.0, 5.77, 0.68], [-3.846, 5.77, 0.68], [-7.693, 9.616, 0.68], [0.0, 1.923, 0.68], [-1.923, 5.77, 2.04], [-9.616, 9.616, 2.04], [-1.923, 1.923, 2.04], [-5.77, 5.77, 2.04], [-5.77, 9.616, 2.04], [-1.923, 7.693, 3.4], [1.923, 3.846, 3.4], [-1.923, 3.846, 3.4], [-5.77, 7.693, 3.4], [-9.616, 7.693, 3.4], [0.0, 3.846, 4.76], [-7.693, 7.693, 4.76], [3.846, 3.846, 4.76], [-3.846, 3.846, 4.76], [-3.846, 7.693, 4.76], [0.042, 5.775, 6.145], [-7.725, 9.612, 6.097], [0.025, 1.927, 6.096], [-3.849, 5.77, 6.121], [-7.735, 5.763, 6.144], [-5.847, 9.602, 7.473], [-9.622, 9.614, 7.476], [-1.848, 1.93, 7.479], [-5.788, 5.782, 7.486], [-1.909, 5.753, 7.484], [-9.672, 7.683, 8.817], [1.974, 3.845, 8.823], [-5.857, 7.744, 8.937], [-1.838, 3.79, 8.94], [-1.926, 7.689, 8.953], [-3.849, 5.765, 9.368], [-7.803, 7.182, 10.137], [0.105, 4.361, 10.14], [-7.694, 11.499, 10.206], [-3.912, 8.471, 10.214], [-3.79, 3.069, 10.216], [-5.77, 3.85, 12.168], [-0.648, 2.527, 12.278], [-7.046, 9.018, 12.275], [-9.983, 8.108, 12.297], [2.29, 3.442, 12.306], [-4.911, 6.859, 12.326], [-2.779, 4.685, 12.325], [-7.886, 5.984, 12.495], [0.198, 5.562, 12.498], [-8.746, 9.416, 14.04], [1.058, 2.126, 14.042], [-0.208, 0.849, 14.062], [-7.479, 10.695, 14.062], [-3.205, 6.414, 14.071], [-4.484, 5.128, 14.072], [-6.171, 5.542, 14.074], [-1.518, 6.0, 14.076], [-5.783, 10.267, 14.071], [-1.906, 1.277, 14.074], [-5.347, 8.545, 14.08], [-2.341, 2.999, 14.081], [-1.081, 4.257, 14.086], [-6.608, 7.286, 14.085], [-3.614, 8.1, 14.091], [-4.075, 3.443, 14.091], [-8.317, 7.725, 14.091], [0.628, 3.818, 14.095], [-10.04, 8.13, 15.859], [-7.048, 8.988, 15.867], [-0.638, 2.563, 15.869], [2.354, 3.421, 15.86], [-2.778, 4.707, 15.869], [0.213, 5.56, 15.87], [-4.909, 6.844, 15.869], [-5.767, 3.852, 15.877], [-7.901, 5.992, 15.869], [-9.61, 6.416, 17.641], [-6.619, 7.27, 17.644], [-0.208, 0.856, 17.641], [-8.757, 9.406, 17.64], [-2.347, 2.994, 17.644], [0.646, 3.848, 17.642], [-4.482, 5.132, 17.646], [-1.492, 5.985, 17.646], [-3.628, 8.124, 17.646], [-8.33, 7.697, 17.642], [-5.338, 8.552, 17.644], [1.073, 2.139, 17.64], [-7.475, 10.689, 17.642], [-1.066, 4.276, 17.644], [-1.92, 1.283, 17.641], [-3.202, 6.414, 17.646], [-4.056, 3.422, 17.646], [-6.193, 5.561, 17.645], [-10.039, 8.127, 19.428], [-7.047, 8.983, 19.429], [-0.638, 2.571, 19.428], [2.355, 3.426, 19.428], [-2.775, 4.708, 19.432], [0.217, 5.563, 19.43], [-4.911, 6.846, 19.432], [-5.766, 3.854, 19.432], [-7.902, 5.991, 19.431], [-9.61, 6.416, 21.211], [-6.618, 7.27, 21.213], [-0.208, 0.86, 21.208], [-8.756, 9.407, 21.21], [-2.345, 2.997, 21.211], [0.646, 3.851, 21.209], [-4.483, 5.134, 21.214], [-1.491, 5.989, 21.214], [-3.627, 8.124, 21.213], [-8.329, 7.698, 21.211], [-5.337, 8.552, 21.214], [1.073, 2.142, 21.208], [-7.474, 10.69, 21.209], [-1.064, 4.279, 21.211], [-1.919, 1.288, 21.21], [-3.202, 6.417, 21.214], [-4.056, 3.424, 21.213], [-6.192, 5.561, 21.214], [-10.04, 8.133, 22.992], [-7.047, 8.985, 22.99], [-0.636, 2.571, 22.991], [2.355, 3.429, 22.987], [-2.776, 4.715, 22.993], [0.218, 5.565, 22.99], [-4.911, 6.845, 23.001], [-5.766, 3.859, 23.001], [-7.901, 5.989, 22.993]]}, "structure_relaxed_in_r2scan": {"lattice_angstrom": [[3.846, 3.846, 0.0], [-11.539, 7.693, 0.0], [0.43, -2.349, 38.786]], "species": ["B", "B", "B", "B", "B", "B", "B", "B", "B", "B", "B", "B", "B", "B", "B", "B", "B", "B", "Sc", "Sc", "Sc", "Sc", "Sc", "Sc", "Sc", "Sc", "Sc", "Si", "Si", "Si", "Si", "Si", "Si", "Si", "Si", "Si", "Si", "Si", "Si", "Si", "Si", "Si", "Si", "Si", "Si", "Si", "Si", "Si", "Si", "Si", "Si", "Si", "Si", "Si", "Si", "Si", "Si", "Si", "Si", "Si", "Si", "Si", "Si", "Si", "Si", "Si", "Si", "Si", "Si", "Si", "Si", "Si", "Si", "Si", "Si", "Si", "Si", "Si", "Si", "Si", "Si", "Si", "Si", "Si", "Si", "Si", "Si", "Si", "Si", "Si", "Si", "Si", "Si", "Si", "Si", "Si", "Si", "Si", "Si", "Si", "Si", "Si", "Sc", "Si", "Si", "Si", "Si", "Si", "Sc", "Sc", "Sc", "Sc", "Sc", "Sc", "Sc", "Sc", "Sc", "B", "B", "B", "B", "B", "B", "B", "B", "B", "B", "B", "B", "B", "B", "B", "B", "B", "B", "Sc", "Sc", "Sc", "Sc", "Sc", "Sc", "Sc", "Sc", "Sc", "B", "B", "B", "B", "B", "B", "B", "B", "B", "B", "B", "B", "B", "B", "B", "B", "B", "B", "Sc", "Sc", "Sc", "Sc", "Sc", "Sc", "Sc", "Sc", "Sc", "B", "B", "B", "B", "B", "B", "B", "B", "B", "B", "B", "B", "B", "B", "B", "B", "B", "B", "Sc", "Sc", "Sc", "Sc", "Sc", "Sc", "Sc", "Sc", "Sc"], "cartesian_positions_angstrom": [[0.218, 6.18, -14.055], [-0.217, 1.518, -14.055], [-4.483, 5.786, -14.051], [-7.055, 9.605, -14.053], [-2.772, 5.349, -14.04], [-8.766, 10.042, -14.041], [-10.036, 8.774, -14.033], [-5.781, 4.494, -14.028], [2.335, 4.067, -14.038], [-1.503, 6.617, -14.033], [-7.904, 6.625, -14.024], [-2.332, 3.63, -14.036], [-3.632, 8.767, -14.026], [-9.603, 7.052, -14.03], [0.64, 4.486, -14.012], [-0.639, 3.212, -14.016], [-4.91, 7.487, -14.009], [-6.627, 7.904, -14.01], [-7.492, 11.35, -12.473], [-4.046, 4.04, -12.473], [-6.157, 6.187, -12.305], [1.088, 2.758, -12.279], [-1.088, 4.94, -12.277], [-3.214, 7.074, -12.28], [-5.379, 9.209, -12.308], [-8.324, 8.318, -12.283], [-1.922, 1.926, -12.238], [-7.693, 5.764, -10.175], [-0.01, 1.159, -10.136], [-3.835, 2.692, -10.137], [-3.85, 5.199, -10.089], [-7.689, 10.19, -10.09], [-1.922, 1.925, -8.905], [-9.652, 9.594, -8.862], [-1.886, 5.795, -8.861], [-5.786, 5.758, -8.825], [-5.754, 9.629, -8.825], [-1.842, 3.845, -7.509], [1.844, 3.851, -7.51], [-5.771, 7.694, -7.485], [-1.964, 7.688, -7.457], [-9.575, 7.7, -7.458], [-7.714, 11.541, -6.161], [-3.868, 7.693, -6.101], [-7.673, 7.693, -6.1], [0.002, 3.847, -6.082], [-3.823, 3.845, -6.161], [0.0, 1.923, -4.76], [-7.693, 5.77, -4.76], [-7.693, 9.616, -4.76], [0.0, 5.77, -4.76], [-3.846, 5.77, -4.76], [-5.77, 9.616, -3.4], [-1.923, 5.77, -3.4], [-5.77, 5.77, -3.4], [1.923, 1.923, -3.4], [-1.923, 1.923, -3.4], [-9.616, 7.693, -2.04], [-1.923, 7.693, -2.04], [-5.77, 7.693, -2.04], [1.923, 3.846, -2.04], [-1.923, 3.846, -2.04], [-3.846, 7.693, -0.68], [0.0, 3.846, -0.68], [-3.846, 3.846, -0.68], [-7.693, 7.693, -0.68], [3.846, 3.846, -0.68], [-7.693, 5.77, 0.68], [0.0, 5.77, 0.68], [-3.846, 5.77, 0.68], [-7.693, 9.616, 0.68], [0.0, 1.923, 0.68], [-1.923, 5.77, 2.04], [-9.616, 9.616, 2.04], [-1.923, 1.923, 2.04], [-5.77, 5.77, 2.04], [-5.77, 9.616, 2.04], [-1.923, 7.693, 3.4], [1.923, 3.846, 3.4], [-1.923, 3.846, 3.4], [-5.77, 7.693, 3.4], [-9.616, 7.693, 3.4], [0.0, 3.846, 4.76], [-7.693, 7.693, 4.76], [3.846, 3.846, 4.76], [-3.846, 3.846, 4.76], [-3.846, 7.693, 4.76], [0.045, 5.774, 6.143], [-7.714, 9.611, 6.103], [0.021, 1.929, 6.103], [-3.846, 5.77, 6.129], [-7.737, 5.765, 6.143], [-5.837, 9.606, 7.494], [-9.616, 9.617, 7.478], [-1.856, 1.933, 7.495], [-5.799, 5.768, 7.481], [-1.893, 5.772, 7.481], [-9.666, 7.698, 8.83], [1.976, 3.843, 8.831], [-5.833, 7.733, 8.945], [-1.859, 3.808, 8.946], [-1.923, 7.693, 9.015], [-3.846, 5.77, 9.346], [-7.786, 7.145, 10.125], [0.095, 4.397, 10.126], [-7.691, 11.548, 10.202], [-3.895, 8.488, 10.241], [-3.799, 3.053, 10.241], [-5.767, 3.85, 12.207], [-0.642, 2.53, 12.306], [-7.048, 9.013, 12.308], [-10.005, 8.106, 12.339], [2.314, 3.435, 12.336], [-4.931, 6.857, 12.308], [-2.757, 4.686, 12.304], [-7.902, 5.984, 12.511], [0.212, 5.56, 12.511], [-8.757, 9.412, 14.046], [1.067, 2.132, 14.044], [-0.21, 0.852, 14.062], [-7.48, 10.691, 14.061], [-3.204, 6.414, 14.038], [-4.483, 5.131, 14.037], [-6.18, 5.554, 14.06], [-1.509, 5.991, 14.061], [-5.781, 10.266, 14.069], [-1.907, 1.276, 14.067], [-5.346, 8.544, 14.069], [-2.343, 3.001, 14.068], [-1.074, 4.268, 14.068], [-6.614, 7.275, 14.068], [-3.628, 8.107, 14.087], [-4.059, 3.437, 14.088], [-8.328, 7.714, 14.092], [0.64, 3.829, 14.091], [-10.038, 8.126, 15.86], [-7.048, 8.984, 15.862], [-0.64, 2.561, 15.862], [2.35, 3.418, 15.859], [-2.776, 4.707, 15.858], [0.216, 5.559, 15.865], [-4.911, 6.837, 15.857], [-5.767, 3.85, 15.856], [-7.904, 5.986, 15.867], [-9.613, 6.417, 17.633], [-6.62, 7.271, 17.632], [-0.21, 0.858, 17.637], [-8.757, 9.408, 17.632], [-2.347, 2.997, 17.63], [0.644, 3.851, 17.635], [-4.484, 5.132, 17.633], [-1.494, 5.989, 17.633], [-3.629, 8.124, 17.635], [-8.33, 7.695, 17.636], [-5.34, 8.549, 17.632], [1.071, 2.138, 17.631], [-7.477, 10.687, 17.635], [-1.067, 4.274, 17.633], [-1.921, 1.283, 17.633], [-3.202, 6.413, 17.631], [-4.058, 3.422, 17.634], [-6.193, 5.558, 17.632], [-10.039, 8.125, 19.412], [-7.046, 8.979, 19.411], [-0.64, 2.568, 19.411], [2.354, 3.422, 19.411], [-2.774, 4.706, 19.415], [0.216, 5.56, 19.412], [-4.913, 6.841, 19.414], [-5.766, 3.851, 19.414], [-7.904, 5.987, 19.413], [-9.612, 6.417, 21.193], [-6.62, 7.27, 21.188], [-0.209, 0.861, 21.19], [-8.758, 9.408, 21.189], [-2.347, 2.998, 21.19], [0.645, 3.851, 21.186], [-4.483, 5.135, 21.194], [-1.493, 5.99, 21.192], [-3.628, 8.125, 21.19], [-8.331, 7.695, 21.192], [-5.338, 8.549, 21.192], [1.07, 2.139, 21.19], [-7.476, 10.688, 21.184], [-1.066, 4.276, 21.193], [-1.92, 1.284, 21.19], [-3.202, 6.414, 21.188], [-4.057, 3.422, 21.187], [-6.195, 5.558, 21.193], [-10.039, 8.13, 22.965], [-7.048, 8.981, 22.951], [-0.638, 2.564, 22.964], [2.354, 3.423, 22.96], [-2.774, 4.71, 22.963], [0.217, 5.559, 22.953], [-4.912, 6.839, 22.965], [-5.764, 3.855, 22.967], [-7.904, 5.983, 22.963]]}}], "notes_on_the_results": {"notes": ["the chemical potentials given are in the middle of the range that the two crystals allow; the search could add or remove atoms at those, as if from a reservoir, and the interface energy includes what that gained; had the two crystals been their only source, with pure elements left over, the same cells would give about 2.8 J/m², or less if those elements reacted in turn", "at electron barriers under 0.11 eV the Fermi level is inside r²SCAN's own conduction band, whose electrons may hold the barrier up", "in 1 of its 3 cells the two crystals have mixed, so the interface isn't abrupt: the barrier there is that of the mixed layer found, and not of the contact's own crystal and face, and the interface energy includes the heat of that reaction, as far as this thin cell and short search let it go"]}, "run_times": ["structure search with the learned potential PET-MAD, 4 runs (115 to 227 atoms): 599 to 889 s each on 16 vCPUs (AMD EPYC).", "r²SCAN relaxation in our DFT code, 3 runs (115 to 198 atoms): 167 to 381 s each on 16 vCPUs (Intel Xeon).", "r²SCAN single point in our DFT code (115 atoms): 419 s on 16 vCPUs (Intel Xeon).", "r²SCAN single point in our DFT code, 2 runs (156 to 198 atoms): 154 to 162 s each on 16 vCPUs (AMD EPYC)."]}